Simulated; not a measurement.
{"formula": "SnBF4", "space_group": "P2_1/c", "property": "band gap", "method": {"name": "HSE06, without phonons or spin–orbit coupling, but for the values that name the coupling", "program": "dft", "known_error": "In our tests HSE06 closed several narrow gaps, of up to 0.3 eV, and an optical one of 0.75 eV. A zero can also be false where the real crystal has a lower symmetry."}, "notes": ["The calculation keeps the crystal's symmetry, so it could miss a gap that needs orbitals or charges to order, or atoms to pair.", "The change that spin–orbit coupling makes to the gap is from HSE06 made self-consistent with it.", "A gap that the coupling opens usually lies between inverted bands.", "The remaining notes are on the crystal's structure and ground state.", "The ground state's two gaps alone don't show whether spin–orbit coupling has inverted the bands."], "caution": "The crystal's structure or ground state is in some doubt; see the notes after the results.", "values": {"band_gap_eV": 0.0, "band_gap_with_spin_orbit_eV": 0.33}, "structure": {"cell": {"a": 6.702, "b": 5.687, "c": 8.822, "beta": 108.41}, "sites": [["Sn", "4e", -0.0014, 0.0643, 0.172], ["B", "4e", 0.3788, 0.52, 0.1507], ["F", "4e", 0.278, 0.1783, 0.5681], ["F", "4e", 0.2906, 0.7783, 0.5648], ["F", "4e", 0.3406, 0.526, 0.3015], ["F", "4e", 0.4066, 0.0133, 0.3229]], "relaxed_in": "r²SCAN", "starting_structure": "a calculated one from the Alexandria database"}, "ground_state": {"method": "r²SCAN", "program": "dft", "energy_above_hull_meV_per_atom": 78, "band_gap_eV": 0.0, "band_gap_with_spin_orbit_eV": 0.22, "magnetic_order": "none"}, "notes_on_the_results": {"notes": ["The bands touch, cross or nearly do, so any gap is under 0.05 eV.", "The band edges aren't followed once the gap has closed, so how far the bands overlap or have crossed is unknown.", "The remaining notes are on the crystal's structure and ground state.", "The crystal's relaxation moved far from the starting structure.", "The ground state's bands, in r²SCAN, touch or overlap only slightly, and that functional can close a real gap."]}, "run_times": {"this_property": ["HSE06 single point with band energies (24 atoms, 48 k-points, bands at 5 k-points): 33 s on 16 vCPUs (AMD EPYC).", "HSE06+SOC single point with band energies, 3 runs (24 atoms, 48 k-points): from 4.0 min (bands at 4 k-points) to 8.7 min (bands at 16 k-points) on 16 vCPUs, summing to 18 min.", "Together these used 5.1 vCPU-hours."]}}